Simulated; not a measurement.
{"formula": "Cs2AgF4", "space_group": "Cmce", "property": "Bader charges", "method": {"name": "r²SCAN, with Bader's analysis of the density", "program": "our DFT code", "known_error": "In our tests on over 100 crystals, our DFT code's and VASP's mean charges of an element differed by 0.01 e in the median, and by about 0.3 e at most, in perchlorates, where our DFT code's match a calculation with all the electrons."}, "notes": ["A Bader charge is not an oxidation state: in a salt it's usually smaller, and in an alloy it also counts how the atoms share the space.", "Our own script averages the atoms' charges, and gives any maximum of the density on a bond between two like atoms of a non-metal or metalloid to those atoms.", "The remaining notes are on the crystal's structure and ground state.", "r²SCAN can choose the wrong magnetic order, or give one to a crystal that really has none."], "caution": "The crystal's structure or ground state is in some doubt; see the notes after the results.", "values": {"mean_charges_e": {"Cs": 0.92, "Ag": 1.21, "F": -0.76}, "mean_basin_volumes_Å3": {"Cs": 35.1, "Ag": 14.7, "F": 15.5}}, "structure": {"cell": {"a": 14.309, "b": 6.45, "c": 6.45}, "sites": [["Cs", "8d", 0.3571, 0, 0], ["Ag", "4a", 0, 0, 0], ["F", "8d", 0.1491, 0, 0], ["F", "8f", 0, 0.2307, 0.2307]], "relaxed_in": "r²SCAN", "starting_structure": "a calculated one from the Materials Project"}, "ground_state": {"method": "r²SCAN", "program": "our DFT code", "energy_above_hull_meV_per_atom": 0, "magnetic_order": "ferromagnetic", "kind_of_order_is_decided_in_this_method": false}, "notes_on_the_results": {"notes": ["The remaining notes are on the crystal's structure and ground state.", "The magnetic order is undecided, since the lowest states are too close to rank with confidence.", "Without a U, the gap in r²SCAN of a compound with moments on an open d shell can be several times too narrow."]}, "run_times": {"this_property": ["Our DFT code, r²SCAN single point with Bader charges (14 atoms, 128 k-points, spin-polarised): 22 s on 16 vCPUs (AMD EPYC)."]}}